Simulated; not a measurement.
{"formula": "Ag2Al2SeS3", "space_group": "C2", "property": "lattice thermal conductivity", "of": {"temperature_K": 600}, "method": {"name": "the phonons' Boltzmann equation with three-phonon, four-phonon and isotope scattering, and wave-like tunnelling between branches, on forces from r²SCAN", "program": "The DFT code, phono3py 4.13 and FourPhonon 1.3, with our own scripts for the force constants", "known_error": "In our tests near 300 K, some in PBEsol, crystals that were too anharmonic for this method or had imaginary modes came out at 0.3 to 4 times the measured value."}, "notes": ["Se and S are ordered here on sites with like surroundings, over which a real sample may mix them at random. The conductivity is the ordered model's. Scattering by disorder is left out, so the disordered alloy's may be several times lower, above all where it mixes unlike masses.", "Wavevectors q are in the reciprocal axes of the conventional cell.", "The remaining notes are on the crystal's structure and ground state.", "r²SCAN puts Cu's and Ag's filled d levels too high, so such a compound's gap is typically 0.6 to 1.1 eV too narrow, and can close."], "caution": "Some of these results are doubtful; see the notes after them.", "values": {"conductivity_W_per_m_K": null}, "structure": {"cell": {"a": 11.923, "b": 5.751, "c": 5.847, "beta": 118.53}, "sites": [["Ag", "4c", 0.1339, 0, 0.871], ["Al", "4c", 0.127, 0.5177, 0.3822], ["Se", "2a", 0, 0.2957, 0], ["S", "2b", 0, 0.7198, 0.5], ["S", "4c", 0.2508, 0.267, 0.7026]], "relaxed_in": "r²SCAN", "starting_structure": "a calculated one from the Open Quantum Materials Database"}, "ground_state": {"method": "r²SCAN", "program": "dft", "energy_above_hull_meV_per_atom": 3, "magnetic_order": "none"}, "notes_on_the_results": {"notes": ["The conductivity isn't settled, since at 600 K the calculated widths of its phonons are on average 10.4% of their frequencies, and we trust this perturbation theory only up to 8%. The fitted force constants give no imaginary phonon.", "The solution itself came to 0.53 W/(m K), as a mean over directions. That and the figures below may be far off, and count as no values. In our tests, crystals that were too anharmonic mostly came out at 0.4 to 0.9 times their measured conductivities, but CuI at 4 times. The force constants were fitted to the forces in 178 randomly displaced supercells, with Born charges found by perturbation theory with r²SCAN.", "By direction, the solution came to 0.56 W/(m K) along a, 0.52 along b and 0.55 along c, and its principal values are 0.51, 0.52 and 0.57. The lowest lies 21° from the normal to a and b.", "The heat capacity is 1.82 MJ/(m³ K). In displacements as large as classical thermal motion's, the cubic forces are 30% of the harmonic ones. The strongest bonds set that figure, which says little of a loosely held atom. Over all the modes, most of which carry little heat, the phonons' widths are on average 10.4% of their frequencies. Four-phonon collisions make 38% of the scattering of those that carry the heat.", "Half of the heat is carried by phonons below 37 cm⁻¹, and nine tenths below 375, in a spectrum that reaches 483 and whose widest gap runs from 316 to 370. Half is carried by free paths of over 2.0 nm, in modes that hold 1.5% of the heat capacity. Half is carried by phonons that are faster than 1.6 km/s, and half by those that live longer than 1.7 ps. These medians follow whichever modes still carry the heat, so more scattering can raise them.", "By frequency, in steps of 50 cm⁻¹ from zero, the shares of the heat are 62, 11, 9, 3, 2, 1, 1, 2 and 5%, with 3% above 450. By branch, counted from the lowest at each wavevector, the first 6 carry 26, 20, 9, 6, 5 and 4%, and the other 18 together 29%.", "These are the 8 modes with the largest shares of the heat on this mesh of 1,430 wavevectors, each with its number of equivalent wavevectors, its frequency, speed and lifetime, and their joint share: branch 1 at q = (0, 0, 1/11), ×2, 11 cm⁻¹, 2.3 km/s, 28 ps, 3.2%; branch 1 at q = (0, 1/13, 0), ×2, 4 cm⁻¹, 3.0 km/s, 21 ps, 3.1%; branch 3 at q = (0, 1/13, 0), ×2, 20 cm⁻¹, 4.4 km/s, 7.8 ps, 2.4%; branch 1 at q = (1/5, 1/13, 0), ×4, 12 cm⁻¹, 1.8 km/s, 19 ps, 2.3%; branch 2 at q = (1/5, 0, −1/11), ×2, 17 cm⁻¹, 2.5 km/s, 14 ps, 2.1%; branch 1 at q = (1/5, 1/13, −1/11), ×4, 13 cm⁻¹, 2.1 km/s, 13 ps, 2.0%; branch 1 at q = (1/5, 0, −1/11), ×2, 11 cm⁻¹, 2.0 km/s, 22 ps, 2.0%; branch 2 at q = (0, 1/13, 0), ×2, 13 cm⁻¹, 2.2 km/s, 23 ps, 1.8%. The modes nearest Γ also stand for the longer waves that the mesh misses, so their shares, and those of the lowest frequencies, depend on the mesh. The four-phonon rates are sampled at random, so the lifetime and share of a mode that is scattered mostly that way can be far off.", "It would be 43% higher without four-phonon scattering, the same with one isotope of each element, and the same by relaxation times, which treat every collision as resisting the flow. Tunnelling between modes gives 45% of it, or 0.24 W/(m K), which is left out of the shares of the heat above. Our own correction for the longest sound waves, which phono3py's mesh samples poorly, gives 6% of the conductivity. In grains of 100 nm, whose walls scatter every phonon, it is 0.50 W/(m K), or 94% as much. Of the heat in those grains, tunnelling aside, half is carried below 42 cm⁻¹ and nine tenths below 393, and the lowest three branches carry 51%. With the bulk crystal's tunnelling, the conductivity within such a grain is 0.54 W/(m K) along a, 0.48 along b and 0.50 along c. Tunnelling isn't calculated again for the mean values without four-phonon scattering, with one isotope of each element and in grains, but is held at 0.24 W/(m K).", "By the fitted force constants, the lowest optical mode at Γ is 30 cm⁻¹, with 79% of its kinetic energy on Ag and 10% on S; and the lowest mode of the waves that double the cell, at q = (1, 0, 1/2), is 30 cm⁻¹, with 71% of its kinetic energy on Ag and 18% on Se. Under 40 cm⁻¹ the fit can be off by tens of cm⁻¹, and can hide a weak instability.", "At 600 K its phonons are strongly damped. Heat then also shifts their frequencies, which is left out, and can change the value by a third or more.", "A separate calculation of its harmonic spectrum, by frozen waves, found no imaginary mode at its own wavevectors."]}, "run_times": {"this_property": ["Drawing of randomly displaced supercells: 2 s on 4 vCPUs (AMD EPYC).", "r²SCAN single point, 64 runs: from 6 s (40 atoms, 9 k-points) to 16 s (40 atoms, 12 k-points) on 16 vCPUs (AMD EPYC), summing to 11 min.", "r²SCAN single point, 118 runs: from 11 s (24 atoms, 9 k-points) to 31 s (32 atoms, 12 k-points) on 4 vCPUs (AMD EPYC), summing to 42 min.", "r²SCAN DFPT permittivity and Born charges with their ground state (8 atoms, 96 k-points, further k-points of its own for the field's response): 19 s on 16 vCPUs (AMD EPYC).", "phono3py and FourPhonon, phonon Boltzmann transport with three-phonon scattering and randomly sampled four-phonon processes, after a fit of force constants to given forces (8 atoms, 1,430 three-phonon q-points): 4.8 min on 16 vCPUs (Intel Xeon).", "Together these used 7.2 vCPU-hours."]}}